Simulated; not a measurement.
{"formula": "MnPd6Sb", "space_group": "P4/mmm", "property": "magnetic ground state among collinear orders", "method": {"name": "r²SCAN", "program": "dft", "known_error": "On metals of V to Ni other than oxides and halides in our tests, it told rightly whether a magnet has a net moment or is an antiferromagnet in 82 of 96, made strong magnets' net moments 14% too large on average, and gave moments to 13 of 22 that have no magnetic order. Its competing phases and elements may have used any of our builds. Put on one zero, their energies agreed within 0.13 meV per atom in nine of ten, but about one magnetic run in fifty ended in another state."}, "notes": ["The moments are spins alone, and a site's is that within a sphere whose radius is about 0.4 of its atom's shortest bond.", "A label such as Pd1 counts that element's sites, in the structure's order.", "The values with spin–orbit coupling rest on a further run, with no atom moved and the spins started along c. All the others leave it out.", "Plain r²SCAN's moments in the antiferromagnetic metals that we tested were about right where the measured ones are large, but 1 to 2 μB too high where those are about 2 μB or less. Plain r²SCAN also gives moments, small or large, to many metals that have no magnetic order."], "caution": "Some of these results are doubtful; see the notes after them.", "structure": {"cell": {"a": 5.571, "c": 4.005}, "sites": [["Mn", "1a", 0, 0, 0], ["Pd", "2f", 0, 0.5, 0], ["Pd", "4k", 0.247, 0.247, 0.5], ["Sb", "1c", 0.5, 0.5, 0]], "relaxed_in": "r²SCAN", "starting_structure": "a calculated one from the Alexandria database"}, "values": {"magnetic_order": "antiferromagnetic", "kind_of_order_is_decided_in_this_method": true, "net_moment_μB_per_formula_unit": 0.0, "site_moments_μB": {"Mn": [4.27, -4.27], "Pd1": [0.07, -0.07, 0.0], "Pd2": [0.05, -0.05]}, "with_spin_orbit": {"sizes_of_spin_moments_μB": {"Mn": 4.26}}, "without_it_on_the_same_k_points": {"sizes_of_spin_moments_μB": {"Mn": 4.26}}, "list_of_orders": [{"order": "the ground state's order (spins opposed in none of the Mn–Mn pairs at 4.00 Å and half at 5.58 Å)", "energy_meV_per_magnetic_atom": -4.7}, {"order": "parallel spins", "energy_meV_per_magnetic_atom": 0}, {"order": "spins opposed in all of the Mn–Mn pairs at 4.00 Å and half at 5.58 Å", "energy_meV_per_magnetic_atom": 1.4}, {"order": "spins opposed in half of the Mn–Mn pairs at 4.00 Å and 3/4 at 5.58 Å", "energy_meV_per_magnetic_atom": 4.6}]}, "ground_state": {"method": "r²SCAN", "program": "dft", "energy_above_hull_meV_per_atom": 8}, "notes_on_the_results": {"notes": ["By their coarse meshes of k-points, the list's energies can be several meV off.", "Spins are parallel out to 4.00 Å, and opposed in half of the Mn–Mn pairs at 5.57 Å and in half at 6.86 Å. The spins form alternating (100) layers, 5.6 Å apart.", "This is the lowest state found from seven collinear starts. The list's distances and energies, per Mn, are from rougher runs with fewer k-points, on the structure relaxed from parallel spins. With the two compared states relaxed and with the full k-points, this state lies 6.8 meV per Mn below parallel spins. The list leaves out further states, from +8.5 up."]}}